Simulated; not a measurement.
{"formula": "V2Co3Si", "space_group": "P6_3/mmc", "property": "Bader charges", "method": {"name": "r²SCAN, with Bader's analysis of the density", "program": "our DFT code", "known_error": "In our tests on over 100 crystals, our DFT code's and VASP's mean charges of an element differed by 0.01 e in the median, and by about 0.3 e at most, in perchlorates, where our DFT code's match a calculation with all the electrons."}, "notes": ["A Bader charge is not an oxidation state: in a salt it's usually smaller, and in an alloy it also counts how the atoms share the space.", "Our own script averages the atoms' charges, and gives any maximum of the density on a bond between two like atoms of a non-metal or metalloid to those atoms.", "Electrons between the atoms, as in an electride, count as an atom's unless the density has a maximum there.", "The remaining notes are on the crystal's structure and ground state.", "r²SCAN puts the magnetic metals Cr, Fe and Co too low in energy beside many of their compounds, so one that has been made can seem unstable, most of all where that element is among its competing phases.", "r²SCAN can give a metal moments that are too large, or that the real one lacks, and can choose the wrong order."], "structure": {"cell": {"a": 4.695, "c": 7.283}, "sites": [["V", "4f", "1/3", "2/3", 0.0634], ["Co", "6h", 0.8281, 0.6562, 0.25], ["Si", "2a", 0, 0, 0]], "relaxed_in": "r²SCAN", "starting_structure": "a calculated one from the Alexandria database"}, "values": {"mean_charges_e": {"V": 1.03, "Co": -0.68, "Si": -0.01}, "mean_basin_volumes_Å3": {"V": 10.3, "Co": 12.3, "Si": 12.0}}, "ground_state": {"method": "r²SCAN", "program": "our DFT code", "energy_above_hull_meV_per_atom": 71, "magnetic_order": "antiferromagnetic"}, "run_times": {"this_property": ["Our DFT code, r²SCAN single point with Bader charges (12 atoms, 847 k-points, spin-polarised): 66 s on 16 vCPUs (Intel Xeon)."]}}